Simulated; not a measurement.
{"formula": "YbBPO5", "space_group": "P3_221", "property": "relaxed structure and formation energy", "method": {"name": "r²SCAN", "program": "our DFT code", "known_error": "On oxides and halides in our tests, it missed measured formation enthalpies by 0.07 eV per atom and volumes by 1% on average. Its competing phases and elements may have used any of our builds. Put on one zero, their energies agreed within 0.13 meV per atom in nine of ten, but about one magnetic run in fifty ended in another state."}, "notes": ["A learned potential took the relaxation's first steps, and DFT finished it. No distortion of lower symmetry was looked for, except any that an order of spins or orbitals brings, so the crystal may be unstable against one.", "The values with spin–orbit coupling rest on a further run, with no atom moved. All the others leave it out. In our tests on six compounds, our DFT code and VASP differed by 0.01 eV per atom on average in the coupling's effect on the formation energy.", "The hull is built from a list of measured and predicted phases of these elements, in the same method. Most of those were relaxed by a learned potential and then loosely by DFT, which in a few left the potential's cell as it was.", "A label such as O1 counts that element's sites, in the structure's order.", "Our list of phases has no other structure of this formula, so none was compared.", "r²SCAN binds trivalent Yb too weakly, by about 0.6 eV for each Yb atom beyond its usual error, and divalent YbCl₂ by 0.4, in our tests against measurement.", "With spin–orbit coupling a gap in r²SCAN is usually too narrow, so it needn't be nearer the real one than the gap without."], "values": {"formation_energy_eV_per_atom": -2.808, "energy_above_hull_meV_per_atom": 71, "cohesive_energy_eV_per_atom": 6.03, "band_gap_eV": 0.79, "gap_is_direct": true, "least_direct_gap_eV": 0.79, "density_g_per_cm3": 5.66, "volume_Å3_per_atom": 10.81, "magnetic_order": "none", "formation_energy_with_spin_orbit_eV_per_atom": -2.79, "band_gap_with_spin_orbit_eV": 0.23, "least_direct_gap_with_spin_orbit_eV": 0.23, "dimensions_of_bonding": 3, "is_polar": false, "nearest_neighbours_Å": {"B–O": 1.43, "P–O": 1.5, "Yb–O": 2.36}, "neighbours": {"Yb": "10 O at 2.36 to 2.81 Å", "B": "4 O (2 at 1.43 and 2 at 1.52 Å)", "P": "4 O (2 at 1.50 and 2 at 1.58 Å)", "O1": "2 B at 1.43 Å (125° apart) and 2 Yb at 2.76 Å", "O2": "1 P at 1.50 Å and 2 Yb at 2.36 and 2.61 Å", "O3": "1 B at 1.52 Å, 1 P at 1.58 Å (B–O–P 125°) and 2 Yb at 2.58 and 2.81 Å"}, "lowest_mixture_of_other_formulas": [{"formula": "YbPO4", "space_group": "I4_1/amd", "share_of_atoms": 0.625, "formation_energy_eV_per_atom": -3.079, "structure_is_from": "the Materials Project"}, {"formula": "YbB4O7", "space_group": "Pmn2_1", "share_of_atoms": 0.25, "formation_energy_eV_per_atom": -2.756, "structure_is_from": "the Materials Project"}, {"formula": "B2O3", "space_group": "P3_121", "share_of_atoms": 0.104, "formation_energy_eV_per_atom": -2.544, "structure_is_from": "the Materials Project"}, {"formula": "P", "share_of_atoms": 0.021}], "energy_above_that_mixture_meV_per_atom": 71}, "structure": {"cell": {"a": 6.678, "c": 6.721}, "sites": [["Yb", "3a", 0.3998, 0, "2/3"], ["B", "3a", 0.8986, 0, "2/3"], ["P", "3b", 0.4157, 0, "1/6"], ["O", "3b", 0.9522, 0, "1/6"], ["O", "6c", 0.1349, 0.5988, 0.6801], ["O", "6c", 0.1572, 0.3477, 0.9593]], "relaxed_in": "r²SCAN", "before_relaxation": {"source": "a guess, made by putting other elements into another crystal's structure, and relaxing or resizing it with learned potentials", "space_group": "P3_221", "cell": {"a": 6.633, "c": 6.698}, "sites": [["Yb", "3a", 0.405, 0, "2/3"], ["B", "3a", 0.899, 0, "2/3"], ["P", "3b", 0.4181, 0, "1/6"], ["O", "3b", 0.9499, 0, "1/6"], ["O", "6c", 0.134, 0.6017, 0.6791], ["O", "6c", 0.1587, 0.3497, 0.9575]]}}, "notes_on_the_results": {"notes": ["Through its 10 O, Yb shares edges with 4 Yb, 4 B and 2 P, and corners with 2 Yb and 4 P. Through its 4 O, B shares edges with 4 Yb, and corners with 2 B (B–O–B 125°) and 2 P. Through its 4 O, P shares edges with 2 Yb, and corners with 4 Yb and 2 B.", "The formation energy is relative to fcc Yb, α-rhombohedral B, black P (measured enthalpies usually start from red P or else from white P, which lies higher) and O₂ molecules.", "The relaxed crystal is itself among the listed phases, one built by analogy with a form of SrBPO₅.", "No moments survive from a start with parallel spins.", "The band gap is direct, at Γ. The valence bands are as high at L, to within 0.01 eV. r²SCAN puts ytterbium's filled 4f states too high, so the real gap may be much wider than r²SCAN's."]}, "run_times": {"relaxation_and_ground_state": ["The learned potential PET-MAD, first guess at the structure, which DFT may not use (24 atoms): 11 s on 4 vCPUs (AMD EPYC).", "Our DFT code, r²SCAN single point, 3 runs (24 atoms): from 25 s (4×4×4 k-mesh) to 59 s (180 k-points) on 4 vCPUs (Intel Xeon), summing to 2.1 min.", "Our DFT code, r²SCAN single point (24 atoms, 6×6×6 k-mesh): 19 s on 16 vCPUs (Intel Xeon).", "Our DFT code, r²SCAN relaxation (24 atoms, 5×5×5 k-mesh, 7 steps): 18 s on 16 vCPUs (Intel Xeon).", "Our DFT code, r²SCAN single point with band energies, 2 runs (24 atoms, 5×5×5 k-mesh): 18 s (bands at 75 k-points) and 20 s (bands at 20 k-points) on 16 vCPUs (Intel Xeon).", "Our DFT code, r²SCAN+SOC single point with band energies, 2 runs (24 atoms, 4×4×4 k-mesh): 35 s (bands at 10 k-points) and 50 s (with a search for the band edges over many further k-points) on 16 vCPUs (Intel Xeon).", "Together these used 52 vCPU-minutes."]}}